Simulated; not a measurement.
{"formula": "Ag3(AsF6)Br2", "space_group": "C2/m", "property": "spin–orbit splittings at the band edges", "method": {"name": "r²SCAN with spin–orbit coupling", "program": "dft", "known_error": "In our tests on 11 semiconductors with no atom heavier than tellurium, r²SCAN's split-off energies were typically 5% under the measured ones (in Carrier and Wei, arXiv:cond-mat/0403409), while its gaps are usually too narrow, and its spin splittings have had only one test against measurement (Sakano et al., arXiv:1205.3005)."}, "notes": ["The bands, and so the gap, were made self-consistent with spin–orbit coupling, with no atom moved.", "The crystal has an inversion, which with time reversal keeps every level twofold, so no band's spins are split.", "Coordinates of k are in the reciprocal axes of the conventional cell.", "The remaining notes are on the crystal's structure and ground state.", "r²SCAN puts Cu's and Ag's filled d levels too high, so such a compound's gap is typically 1 to 2 eV too narrow, and can close."], "structure": {"cell": {"a": 13.595, "b": 6.876, "c": 4.649, "beta": 92.23}, "sites": [["Ag", "2a", 0, 0, 0], ["Ag", "4f", 0.25, 0.25, 0.5], ["As", "2d", 0, 0.5, 0.5], ["Br", "4i", 0.1885, 0, 0.1174], ["F", "4i", 0.4005, 0, 0.7239], ["F", "8j", 0.058, 0.3195, 0.7092]], "relaxed_in": "r²SCAN", "starting_structure": "a calculated one from the Alexandria database"}, "values": {"r²SCAN_gap_without_the_coupling_eV": 2.01, "r²SCAN_gap_with_the_coupling_eV": 2.0, "valence_top_at": "zone-boundary point k = (1, 0, −0.5)", "conduction_bottom_at": "Γ", "valence_spin_splitting_meV": 0, "valence_spin_splitting_coefficient_α_eV_Å": 0, "conduction_spin_splitting_meV": 0, "conduction_spin_splitting_coefficient_α_eV_Å": 0}, "ground_state": {"method": "r²SCAN", "program": "dft", "energy_above_hull_meV_per_atom": 0, "magnetic_order": "none"}, "notes_on_the_results": {"notes": ["Without the coupling, neither edge is a threefold level that lies clear of the other bands, so no split-off energy is given."]}, "run_times": {"this_property": ["r²SCAN+SOC single point with band energies (12 atoms, 48 k-points, with a search for the band edges over many further k-points): 6 s on 16 vCPUs (AMD EPYC)."]}}